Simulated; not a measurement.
{"formula": "La2ZnTiO6", "space_group": "P2_1/c", "property": "point defect", "of": {"defect": "F on O's site", "site": ["O", "4e", 0.3433, 0.2192, 0.0446]}, "method": {"name": "HSE06 supercell at one k-point, with the atoms held where r²SCAN left them after a search in PBEsol, and corrected for its size", "program": "VASP 6.6.1, with our DFT code for the band gap and the permittivities, and pydefect 0.10.1 for the correction", "known_error": "Twenty donors' levels were 0.13 eV from measured ones on average, but the eight deeper than 0.1 eV were 0.3 off and the worst 1.2."}, "notes": ["Charges from +1 to −1 were calculated, in a supercell of 80 atoms whose images lie 11.1 Å apart. There, at one mean-value k-point, away from Γ, VASP relaxed twelve defect structures with PBEsol, and then, with r²SCAN, the best at each charge that the defect held. A relaxation stops, often at its first step in the second functional, once it is predicted to gain under 4 meV more in the first or 8 meV in the second, and that gain is counted. One that runs out of steps may have up to 50 meV left. The size correction (after Kumagai and Oba) uses a static permittivity of 37 to 40 by axis. Of three sites it is on the one that is lowest at a charge of +1, by 0.04 and 0.07 eV in PBEsol. Its other charges were started only there, and on another site its levels may differ.", "Only the nearest neighbours are listed, so longer bonds may be left out.", "In such a compound of Ti, HSE06's gap may be too wide as well as too narrow, and the levels' depths err with it.", "The remaining notes are on the crystal's structure and ground state.", "In a wide-gap oxide of Ti, V, Nb, Ta, Mo or W, the gap in r²SCAN is typically 0 to 15% below the measured edge of absorption, by our tests."], "caution": "Some of these results are doubtful; see the notes after them.", "values": {"host_band_gap_eV": 4.69, "stable_charges": [1, 0], "further_charges_may_be_stable": true, "transition_levels": [{"charges": "+1/0", "above_valence_band_eV": 3.82, "below_conduction_band_eV": 0.87}]}, "structure": {"cell": {"a": 5.568, "b": 5.629, "c": 9.651, "beta": 125.17}, "sites": [["La", "4e", 0.2572, 0.0387, 0.7492], ["Zn", "2a", 0, 0, 0], ["Ti", "2d", 0.5, 0, 0.5], ["O", "4e", 0.1773, 0.0205, 0.2588], ["O", "4e", 0.2628, 0.7023, 0.0421], ["O", "4e", 0.3433, 0.2192, 0.0446]], "relaxed_in": "r²SCAN", "starting_structure": "a measured one from the Crystallography Open Database"}, "ground_state": {"method": "r²SCAN", "program": "our DFT code", "energy_above_hull_meV_per_atom": 0, "magnetic_order": "none"}, "notes_on_the_results": {"notes": ["VASP then ran HSE06 on two of the defect's structures and on the perfect cell, with the atoms held. Those are the states that were stable in r²SCAN or might become so, and the hybrid hasn't tested any other charge. The valence-band top is the perfect cell's highest level, moved by r²SCAN's step from its k-point to the true top, and the gap of 4.7 eV is HSE06's by our DFT code.", "As the Fermi level rises through the gap, the defect's charge goes from +1 to 0. (+1/0) lies 3.82 eV above the valence-band top and 0.87 eV below the conduction-band bottom. No negative state was found to be stable in the gap (but no starting structure put a second electron into the first one's distortion).", "Counting from the valence-band top, the study from r²SCAN's energies, in the same gap, has (+1/0) at 3.89 eV. That study's energy at a charge of 0 isn't plain r²SCAN's, whose self-interaction tends to spread a carrier. The trapped electron's energy is taken from its orbital, as calculated in the same structure without that carrier.", "At a charge of +1, it has 1 Ti at 2.18 Å, 1 Zn at 2.22 Å and 3 La at 2.50 to 2.82 Å, where O had 1 Ti at 1.97 Å, 1 Zn at 2.10 Å and 3 La at 2.43 to 2.80 Å. At a charge of 0, with one unpaired electron and 93% of the atoms' spin on one Ti, it has 1 Ti at 2.13 Å, 1 Zn at 2.22 Å and 3 La at 2.50 to 2.81 Å, where O had 1 Ti at 1.97 Å, 1 Zn at 2.10 Å and 3 La at 2.43 to 2.80 Å.", "With self-interaction taken out, the study in r²SCAN traps an electron 0.80 eV from the conduction-band bottom, at a charge of 0. Methods can differ by half an eV or more on such a carrier, even on one structure.", "At a charge of −1 the extra electrons spread widely from each of the search's usual starting structures that settled in PBEsol, whose conduction band lies too low. A DX centre isn't ruled out."]}, "run_times": {"this_property": ["Our DFT code, r²SCAN single point (20 atoms, 36 k-points): 17 s on 4 vCPUs (AMD EPYC).", "Our DFT code, HSE06 single point with band energies (20 atoms, 24 k-points, bands at 5 k-points): 2.1 min on 16 vCPUs (AMD EPYC).", "Our DFT code, r²SCAN single point with band energies (20 atoms, 72 k-points, bands at 4 k-points): 25 s on 4 vCPUs (AMD EPYC).", "Our DFT code, r²SCAN DFPT Γ-point phonons, permittivity and Born charges with their ground state (20 atoms, 36 k-points, further k-points of its own for the field's response): 48 s on 16 vCPUs (AMD EPYC).", "pydefect, finite-size charge corrections, 15 runs: 2 to 4 s each on 4 vCPUs, summing to 35 s.", "Its runs, timed or not, include those on the perfect crystal, and the semilocal search for the defect's structures."]}}